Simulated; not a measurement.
{"formula": "Ba5SrO6", "space_group": "C2/m", "property": "infrared spectrum", "method": {"name": "r²SCAN, from the harmonic vibrations at Γ and the Born charges", "program": "dft", "known_error": "In our tests of r²SCAN on 200 measured infrared and Raman lines of 41 crystals, half of the frequencies were within 1.6% and nine in ten within 7%, soft ones worst, but no intensity was compared with a measurement."}, "notes": ["By symmetry, the optical modes are 7Ag + 8Bg, seen in Raman spectra alone; and 7Au + 11Bu, seen in infrared spectra alone.", "Only a few kinds of bond are examined in naming a mode's motion, so it may also stretch others.", "The lines are at their harmonic, transverse frequencies. Stability away from Γ wasn't calculated. Intensities are areas, averaged over directions and for a mole of the formula as it's written. A relative one has the largest as 100, and is null where symmetry forbids the line. Brackets give the direction of the field that is absorbed. Only the main shares of the kinetic energy are given.", "The remaining notes are on the crystal's structure and ground state.", "The gap in r²SCAN is typically 20 to 30% too narrow, by our tests."], "caution": "Some of these results are doubtful; see the notes after them.", "structure": {"cell": {"a": 6.717, "b": 11.636, "c": 6.706, "beta": 109.49}, "sites": [["Ba", "2a", 0, 0, 0], ["Ba", "4g", 0, 0.3355, 0], ["Ba", "4h", 0, 0.1672, 0.5], ["Sr", "2d", 0, 0.5, 0.5], ["O", "4i", 0.2611, 0, 0.7452], ["O", "8j", 0.2415, 0.3398, 0.7439]], "relaxed_in": "r²SCAN", "starting_structure": "a calculated one from the Alexandria database"}, "values": {"infrared_active_lines": 18, "strongest_line_cm-1": 115, "its_intensity_km_per_mol": 2300, "total_intensity_km_per_mol": 8790, "highest_polar_longitudinal_frequency_cm-1": 418, "lines": [{"frequency_cm-1": 64, "symmetry": "Bu (⊥ b)", "relative_intensity": 1, "raman_active": false, "kinetic_energy": "Ba 92%"}, {"frequency_cm-1": 64, "symmetry": "Au (∥ b)", "relative_intensity": 1, "raman_active": false, "kinetic_energy": "Ba 92%"}, {"frequency_cm-1": 72, "symmetry": "Bg", "relative_intensity": null, "raman_active": true, "kinetic_energy": "Ba 100%"}, {"frequency_cm-1": 75, "symmetry": "Bu (⊥ b)", "relative_intensity": 7, "raman_active": false, "kinetic_energy": "Ba 86%"}, {"frequency_cm-1": 83, "symmetry": "Bg", "relative_intensity": null, "raman_active": true, "kinetic_energy": "Ba 100%"}, {"frequency_cm-1": 88, "symmetry": "Bu (⊥ b)", "relative_intensity": 16, "raman_active": false, "kinetic_energy": "Ba 62%, Sr 24%"}, {"frequency_cm-1": 103, "symmetry": "Ag", "relative_intensity": null, "raman_active": true, "kinetic_energy": "Ba 100%"}, {"frequency_cm-1": 111, "symmetry": "Au (∥ b)", "relative_intensity": 11, "raman_active": false, "kinetic_energy": "Ba 76%, Sr 15%"}, {"frequency_cm-1": 115, "symmetry": "Bu (⊥ b)", "relative_intensity": 100, "raman_active": false, "kinetic_energy": "O 78%", "motion": "stretches Ba–O and Sr–O"}, {"frequency_cm-1": 115, "symmetry": "Au (∥ b)", "relative_intensity": 100, "raman_active": false, "kinetic_energy": "O 76%, Ba 21%", "motion": "stretches Ba–O"}, {"frequency_cm-1": 117, "symmetry": "Bg", "relative_intensity": null, "raman_active": true, "kinetic_energy": "Ba 100%"}, {"frequency_cm-1": 118, "symmetry": "Bu (⊥ b)", "relative_intensity": 70, "raman_active": false, "kinetic_energy": "O 55%, Sr 24%, Ba 21%"}, {"frequency_cm-1": 125, "symmetry": "Bu (⊥ b)", "relative_intensity": 33, "raman_active": false, "kinetic_energy": "Ba 55%, O 25%, Sr 20%"}, {"frequency_cm-1": 128, "symmetry": "Ag", "relative_intensity": null, "raman_active": true, "kinetic_energy": "Ba 99%"}, {"frequency_cm-1": 133, "symmetry": "Bg", "relative_intensity": null, "raman_active": true, "kinetic_energy": "Ba 99%"}, {"frequency_cm-1": 141, "symmetry": "Au (∥ b)", "relative_intensity": 4, "raman_active": false, "kinetic_energy": "Sr 60%, Ba 30%"}, {"frequency_cm-1": 143, "symmetry": "Bu (⊥ b)", "relative_intensity": 5, "raman_active": false, "kinetic_energy": "Ba 45%, Sr 43%"}, {"frequency_cm-1": 167, "symmetry": "Bu (⊥ b)", "relative_intensity": 2, "raman_active": false, "kinetic_energy": "Ba 64%, Sr 25%"}, {"frequency_cm-1": 172, "symmetry": "Bg", "relative_intensity": null, "raman_active": true, "kinetic_energy": "O 100%"}, {"frequency_cm-1": 188, "symmetry": "Ag", "relative_intensity": null, "raman_active": true, "kinetic_energy": "O 100%", "motion": "stretches Ba–O"}, {"frequency_cm-1": 191, "symmetry": "Bg", "relative_intensity": null, "raman_active": true, "kinetic_energy": "O 99%", "motion": "stretches Ba–O"}, {"frequency_cm-1": 207, "symmetry": "Bg", "relative_intensity": null, "raman_active": true, "kinetic_energy": "O 100%", "motion": "stretches Ba–O"}, {"frequency_cm-1": 213, "symmetry": "Bu (⊥ b)", "relative_intensity": 2, "raman_active": false, "kinetic_energy": "O 97%", "motion": "stretches Ba–O"}, {"frequency_cm-1": 215, "symmetry": "Au (∥ b)", "relative_intensity": 9, "raman_active": false, "kinetic_energy": "O 95%", "motion": "stretches Ba–O"}, {"frequency_cm-1": 217, "symmetry": "Bu (⊥ b)", "relative_intensity": 8, "raman_active": false, "kinetic_energy": "O 88%", "motion": "stretches Ba–O"}, {"frequency_cm-1": 225, "symmetry": "Ag", "relative_intensity": null, "raman_active": true, "kinetic_energy": "O 100%", "motion": "stretches Ba–O"}, {"frequency_cm-1": 225, "symmetry": "Bu (⊥ b)", "relative_intensity": 12, "raman_active": false, "kinetic_energy": "O 92%", "motion": "stretches Ba–O"}, {"frequency_cm-1": 230, "symmetry": "Bg", "relative_intensity": null, "raman_active": true, "kinetic_energy": "O 100%", "motion": "stretches Ba–O"}, {"frequency_cm-1": 303, "symmetry": "Ag", "relative_intensity": null, "raman_active": true, "kinetic_energy": "O 100%"}, {"frequency_cm-1": 309, "symmetry": "Au (∥ b)", "relative_intensity": 0, "raman_active": false, "kinetic_energy": "O 100%", "motion": "stretches Ba–O"}, {"frequency_cm-1": 311, "symmetry": "Ag", "relative_intensity": null, "raman_active": true, "kinetic_energy": "O 100%", "motion": "stretches Ba–O"}, {"frequency_cm-1": 317, "symmetry": "Au (∥ b)", "relative_intensity": 3, "raman_active": false, "kinetic_energy": "O 99%", "motion": "stretches Ba–O"}, {"frequency_cm-1": 395, "symmetry": "Ag", "relative_intensity": null, "raman_active": true, "kinetic_energy": "O 100%", "motion": "stretches Ba–O"}]}, "ground_state": {"method": "r²SCAN", "program": "dft", "energy_above_hull_meV_per_atom": 13, "magnetic_order": "none"}, "notes_on_the_results": {"notes": ["The second strongest line, at 115 cm⁻¹, is 100% as strong as the strongest, so a small error could make them change places.", "The Born charges, as means over directions and each element's atoms, are 2.72 for Ba, 2.41 for Sr and −2.66 for O."]}, "run_times": {"this_property": ["r²SCAN DFPT Γ-point phonons, permittivity and Born charges with their ground state (12 atoms, 4×4×4 k-mesh, further k-points of its own for the field's response): 95 s on 4 vCPUs (Intel Xeon 6975P-C)."]}}